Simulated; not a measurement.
{"fragment": "AlH3(N(CH3)3)", "formula": "AlC3H12N", "face": "RuAl(110)", "about": "Part of a network of reactions for the thermal atomic layer deposition of RuAl on itself. The slab was cut from the crystal at rev-vdW-DF2's lattice (a = 2.993 Å), and is 6.3 Å thick, with its lowest 50% of atoms held and Al and Ru outermost. In rev-vdW-DF2 its surface energy is 42% above that of the lowest face that was tried, (100), at chemical potentials midway between those of the film's equilibria with its two neighbouring solids. In rev-vdW-DF2's tests of this slab with Cl, CO and an adatom, a finer k-mesh than the energies' moved an energy of adsorption by up to 0.007 eV (0.4%), a wider cell (where the site was the same) by 0.01 eV (0.6%), and more held layers by 0.05 eV (2.7%), where the percentages are of those energies' mean size. The clean slab has no moment in rev-vdW-DF2, but r²SCAN+rVV10 has a magnetic state that is 1 meV an atom lower, which isn't used.", "method": "Plane-wave PAW DFT. rev-vdW-DF2 made the structures and vibrations, from starts that learned potentials proposed, and r²SCAN+rVV10, optB88-vdW and RPBE are single points on those structures. optB88-vdW is close kin to rev-vdW-DF2, so their agreement shows little, and RPBE has no dispersion, so it binds large fragments too weakly. A star marks what is adsorbed. Each fragment is alone in its cell on a clean face, where a film that grows is crowded and rough. Energies are electronic, with no zero-point energy unless they say so. The slab is Al32Ru32, with its lowest 32 atoms held, in a cell of 1.01 nm² by 25 Å, with a dipole correction. Its k-mesh is 2×2 shifted for structures and 3×3 for energies, which are extrapolated from a Gaussian smearing of 0.2 eV. Each energy had a search for lower electronic states. rev-vdW-DF2's also tested for a magnet, and the other methods have spin only where it found one. Free molecules and solids were relaxed in rev-vdW-DF2 too, in cells and meshes of their own, and each method has one cutoff for them and the slab. Atoms count as bonded within 1.22 times the sum of their covalent radii plus 0.1 Å, and hollows of different stacking aren't told apart. Wavenumbers are with the slab held still, so by the reduced mass the stretch of a bond to one of its atoms is too low, by up to about half where that atom is much the lighter.", "search": "The learned potential PET-MAD relaxed 112 starts, which were made by bringing the free molecule down onto the face, and as that could put its centre on the slab, 72 more that were docked. It then tried 96 changes to the lowest. Another learned potential relaxed 144 more starts. DFT relaxed 5 of the proposed structures.", "known_errors": ["Against 9 binding energies of H, O and small molecules on Ru, Rh and Ir, derived from measurements, the mean absolute error was 0.33 eV (29% of the mean size) in rev-vdW-DF2, 0.49 (43%) in r²SCAN+rVV10, 0.33 (29%) in optB88-vdW and 0.29 (25%) in RPBE. In rev-vdW-DF2, all of them were too strong. RPBE's error is mostly that of NH₃ and two alkanes, which it binds too weakly or not at all. In rev-vdW-DF2, 7 differences between them of over 0.2 eV (0.61 on average) were 25% off, and 100% had the right sign. So rev-vdW-DF2 missed our pass mark (0.2 eV and 25%, with differences under 50% off and 85% right in sign). Trends between faces are barely tested. No measured case had a halogen, a precursor or a large ligand, or was on Mo or a compound.", "In all 26 whole reactions that were checked against tabulated enthalpies (of metal halides, carbonyls and RuO₄), all four methods put the way from the gaseous precursor to the film too far uphill, by a mean 1.6 to 1.9 eV a molecule (47% to 57% of the mean size). Their spread doesn't show this error, and how it's shared among the steps is unknown.", "A random 75 early fragments were searched again, about three times as hard and from another seed. In rev-vdW-DF2 that found a state over 0.1 eV lower (3% of a mean formation energy) in 6 of them, by at most 0.8 eV. The larger ones among them had had about 50 to 65 starts on PET-MAD, where later ones have 112."], "first_starts_that_became_something_else_on_PET-MAD": {"AlH2(N(CH3)3)* + H*": 26}, "adsorption_energy_eV": {"reaction": "AlH3(N(CH3)3)(g) → AlH3(N(CH3)3)*", "rev-vdW-DF2": -3.71, "r²SCAN+rVV10": -4.13, "optB88-vdW": -3.58, "RPBE": -2.74, "range": "1.39 eV, 39% of their mean size (0.55 eV without RPBE)", "signs": "agree"}, "formation_energy_eV": {"reaction": "Al(solid) + 3 CH4(g) + NH3(g) → AlH3(N(CH3)3)* + 1.5 H2(g)", "rev-vdW-DF2": -1.1, "r²SCAN+rVV10": -1.21, "optB88-vdW": -1.19, "RPBE": 0.64, "range": "1.85 eV, 179% of their mean size (0.11 eV without RPBE)", "signs": "differ, but only by RPBE's"}, "desorption": {"about": "Whole, by detailed balance with an ideal gas, assuming that every collision sticks with no barrier, on 15 sites a nm². It may react sooner. The adsorbate's atoms vibrate harmonically on a rigid slab, with imaginary modes and those under 50 cm⁻¹ raised to that, which understates the entropy of what is loosely bound.", "°C": [200, 300, 400], "rev-vdW-DF2_zero_point_change_on_adsorbing_eV": 0.02, "free_energy_of_adsorption_at_10_Pa_eV": {"rev-vdW-DF2": [-2.42, -2.16, -1.9], "r²SCAN+rVV10": [-2.84, -2.58, -2.33], "optB88-vdW": [-2.29, -2.03, -1.77], "RPBE": [-1.45, -1.19, -0.93]}, "log10_rate_constant_per_s": {"rev-vdW-DF2": [-21.8, -15.1, -10.4], "r²SCAN+rVV10": [-26.4, -18.8, -13.6], "optB88-vdW": [-20.4, -13.9, -9.4], "RPBE": [-11.5, -6.5, -3.1], "range": [14.9, 12.3, 10.5], "range_without_RPBE": [6.0, 4.9, 4.2]}}, "in_rev-vdW-DF2": {"bonded": "Al to 2 Al and 2 Ru; H to 1 Ru (×2)", "bonds_to_the_slab_Å": {"Al1–Ru(s)": [2.54, 2.54], "Al1–Al(s)": [2.88, 3.12], "H15–Ru(s)": [1.68], "H16–Ru(s)": [1.68]}, "own_bonds_Å": {"Al1–N6": 2.11, "C2–N6": 1.49, "N6–C7": 1.49, "N6–C11": 1.48, "Al1–H15": 1.94, "Al1–H16": 1.94, "Al1–H17": 1.61}, "bader_charge_e": 0.52, "bader_charges_e": {"Al1": 2.1, "C2": 0.28, "N6": -1.11, "C7": 0.28, "C11": 0.28}, "work_function_eV": {"clean": 4.91, "with_it": 3.62}, "d_band_centre_of_the_bonded_atoms_when_clean_eV": -0.83, "largest_move_of_a_slab_atom_Å": 0.15, "wavenumbers_cm-1": "44 50 54 123 154 170 244 260 262 289 299 311 316 340 416 419 488 578 688 732 739 806 979 984 1031 1079 1081 1209 1219 1230 1380 1385 1417 1421 1426 1439 1448 1450 1463 1718 1723 1763 2901 2926 2929 2976 2998 3011 3012 3044 3045", "structure_Å": "Al1 0.00 0.00 2.10; C2 0.25 -1.67 4.46; H3 -0.62 -1.07 4.74; H4 -0.08 -2.52 3.86; H5 0.77 -2.03 5.36; N6 1.17 -0.83 3.65; C7 1.65 0.32 4.47; H8 2.16 -0.05 5.37; H9 2.35 0.92 3.87; H10 0.79 0.94 4.75; C11 2.34 -1.65 3.26; H12 2.87 -2.02 4.16; H13 3.04 -1.05 2.66; H14 2.01 -2.51 2.66; H15 -0.95 -1.66 1.75; H16 1.25 1.44 1.75; H17 -0.99 0.70 3.17; Al(s) 1.84 -1.30 -0.06; Al(s) -1.57 1.11 -0.04; Ru(s) 1.05 1.17 0.11; Ru(s) -0.75 -1.38 0.11"}, "run_times": ["a search for a fragment's poses with the learned potential PET-MAD (81 atoms): 1,140 s on 16 vCPUs (Intel Xeon).", "relaxations with a learned potential, and not DFT (81 atoms): 41 s on one shared H100.", "rev-vdW-DF2 relaxation of a slab, 6 runs (64 to 81 atoms): 22 to 582 s each on 16 vCPUs (AMD EPYC, Intel Xeon).", "rev-vdW-DF2 single point on a slab, with a search for lower electronic states, 3 runs (64 to 81 atoms): 15 to 615 s each on 16 vCPUs (AMD EPYC, Intel Xeon).", "r²SCAN+rVV10 single point on a slab, with a search for lower electronic states, 2 runs (64 to 81 atoms): 122 to 202 s each on 16 vCPUs (AMD EPYC, Intel Xeon).", "optB88-vdW single point on a slab, with a search for lower electronic states, 2 runs (64 to 81 atoms): 29 to 39 s each on 16 vCPUs (AMD EPYC).", "RPBE single point on a slab, with a search for lower electronic states, 2 runs (64 to 81 atoms): 24 to 72 s each on 16 vCPUs (AMD EPYC, Intel Xeon).", "rev-vdW-DF2 force constants of an adsorbate by finite differences in the DFT code, 3 runs (81 atoms): 426 to 743 s each on 16 vCPUs (AMD EPYC, Intel Xeon)."]}